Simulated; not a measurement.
{"material": "amorphous SiO₂/largely crystalline HfO₂ with an oxide layer of 75% P and 25% Zr", "family": "dipole layers between amorphous silica and largely crystalline hafnia", "design": {"dopant": "Zr", "codopant": "P", "share": 75}, "added_cations_1e14_per_cm2": {"P": 5.44, "Zr": 1.81}, "method": "Learned potentials made this structure. NEP89 quenched the two films, and PET-MAD relaxed them, and then, with every mass set to 25 u, melted the middle of the stack at 5000 K, held it at 3200 K for 4.5 ps, cooled it to 1400 K in 9 ps and then to 100 K, and relaxed it. r²SCAN at 500 eV (PAW, Γ point, dipole correction) then relaxed it for up to 12 steps, towards 0.12 eV/Å. Atoms tagged 0 stayed where the potentials put them, and those tagged 2 moved as one body. The undoped stacks' and crystalline oxides' values were calculated beforehand in the DFT code, with the same PAW files. A threshold shift is the vacuum step of a blank, which is the same stack with a layer of HfO₂, less this stack's. In trials with P alone, no chain of bonds joined the silica to the hafnia in 3 of 16 cells. The shift of such a cell is that of two separate faces with the oxide between them, and not of a bonded gate stack.", "check_against_measurements": "This method missed its check: for six elements, differences between mean shifts were 0.32 V off, where 0.25 was allowed and predicting no change gives 0.44. That supports a large change's direction, and not its size. The other quantities are unchecked. No measured shift was compared for P. No measured shift was compared for Zr.", "limits": "There is no silicon channel, gate metal or fixed charge, and the layer was put at the interface by hand. The potentials have no explicit long-range electrostatics. PET-MAD's energies favour large dipoles more than r²SCAN's do, so it probably exaggerates differences between layers. The slab's free faces can set its gap. The melt's height is fixed by an assumed volume for each oxide, which the added thickness mostly repeats.", "note": "This is one small glass. Its step scatters from glass to glass by 0.6 to 1.2 V, depending on the layer, so only the mean of many is a prediction. A state's shares are as the DFT code divides it among the atoms, and another division would give other shares.", "zero_of_the_shifts": "The blank only adds HfO₂ to HfO₂, which should shift nothing, yet its vacuum step lies 0.26 ± 0.05 V from that of the stack with no layer, for an unknown cause. So the zero of these shifts is unsure by about that much, and those from the blank were mostly more negative than the measured ones.", "threshold_shift_of_all_cells_V": {"mean": -0.471, "standard_error": 0.108, "cells": 128, "mean_from_the_stack_with_no_layer": -0.206}, "r2SCAN": {"vacuum_step_hafnia_less_silica_eV": -0.783, "slab_gap_eV": 3.945, "highest_filled_state_shares": {"Si": 0.0, "O": 0.95, "Hf": 0.05, "P": 0.0, "Zr": 0.0}, "lowest_empty_state_shares": {"Si": 0.0, "O": 0.44, "Hf": 0.54, "P": 0.0, "Zr": 0.01}, "threshold_shift_V": -0.068, "largest_force_left_eV_per_angstrom": 0.299, "dopants": {"P": {"effective_coordination_number": 3.91, "oxygen_bond_angstrom": 1.539, "share_of_its_oxygens_on_Si": 0.17, "share_of_its_oxygens_on_Hf": 0.57}, "Zr": {"effective_coordination_number": 5.82, "oxygen_bond_angstrom": 2.127, "share_of_its_oxygens_on_Si": 0.08, "share_of_its_oxygens_on_Hf": 0.62}}, "Si_O_Si_bridges": 45, "oxygens_on_one_Si": 6, "O_O_bonds": 0}, "structure_from_the_learned_potentials": {"cell_angstrom": [10.5, 10.5, 30.0], "elements": "Si O Si O O O O O O Si O O O O Si Si O Si O Si O O O O Si O Si Si O O Si O O Si Si Si O O O Si O Si O O O Si Si Si Si O O O O O O O O O O O Si Si O O Si O O Si O O O O O O O Hf Hf O O Hf O O O Hf O O Hf O Hf O O Hf O Hf O O Hf Hf O O Hf O O Hf O O O O Hf Hf Hf O O O O O Hf O Hf O O O O O O O O Hf Hf O O O Hf Hf Hf O O O O O O Hf Hf O O O O O O O O P O P Zr O P O O O P O O P O O Zr O O O P", "tags": "000101000011010100011110011110011111011001010010000110010001110111100011112121111121212121212111112212112121222211122122222112111221221212221222111111111111111111111111111", "positions_angstrom": [[9.522, 5.212, 6.55], [1.116, 10.161, 7.761], [8.882, 2.516, 6.543], [5.041, 9.938, 13.548], [2.77, 6.05, 5.718], [8.242, 3.217, 12.515], [8.828, 3.955, 5.766], [6.67, 3.954, 9.116], [2.35, 8.626, 5.836], [1.227, 9.735, 6.171], [2.694, 9.256, 11.893], [1.182, 7.436, 13.015], [7.623, 1.512, 6.276], [4.393, 8.427, 10.082], [9.323, 7.994, 6.49], [3.376, 4.403, 9.317], [2.025, 3.406, 5.455], [4.542, 7.228, 9.001], [2.175, 1.933, 7.506], [3.64, 9.755, 10.67], [8.556, 1.224, 10.698], [0.982, 1.751, 9.888], [2.208, 4.027, 10.419], [5.944, 7.46, 8.182], [6.15, 8.318, 6.802], [4.801, 0.27, 11.272], [10.341, 7.077, 12.203], [9.65, 7.816, 9.605], [2.863, 0.116, 9.526], [8.635, 5.38, 7.918], [1.447, 2.0, 6.049], [7.3, 9.461, 10.866], [6.271, 2.424, 10.983], [7.69, 8.041, 11.61], [9.34, 4.219, 11.837], [1.415, 2.761, 11.106], [1.71, 0.561, 5.328], [4.245, 3.067, 9.483], [6.513, 7.444, 12.608], [3.375, 7.465, 6.286], [9.518, 6.581, 5.708], [7.564, 1.94, 11.786], [7.717, 8.217, 6.382], [4.223, 5.765, 9.663], [3.365, 7.484, 7.911], [2.111, 4.739, 6.431], [2.618, 8.22, 13.175], [8.258, 4.146, 8.893], [6.875, 0.624, 7.442], [3.033, 4.495, 7.727], [9.944, 7.774, 7.996], [6.922, 0.797, 12.751], [0.179, 3.368, 11.879], [5.924, 9.937, 6.894], [8.842, 2.826, 8.141], [9.726, 9.421, 9.944], [4.935, 7.755, 5.831], [0.576, 4.932, 6.93], [10.242, 9.147, 5.802], [0.238, 7.11, 10.585], [8.374, 10.298, 9.93], [5.779, 2.693, 9.503], [5.98, 1.523, 8.435], [8.2, 7.246, 10.22], [5.346, 7.04, 13.739], [8.955, 4.412, 10.292], [9.09, 8.121, 12.474], [1.67, 0.915, 8.658], [10.326, 1.927, 6.171], [8.086, 10.448, 8.288], [9.637, 5.634, 12.522], [3.885, 7.164, 13.044], [1.812, 1.432, 17.205], [3.46, 6.768, 18.584], [1.468, 4.815, 24.668], [1.599, 0.329, 19.159], [8.474, 6.26, 23.138], [9.059, 8.976, 18.864], [6.524, 7.832, 18.208], [9.489, 9.156, 20.962], [8.48, 0.763, 16.708], [4.362, 9.29, 17.312], [6.717, 2.424, 22.662], [10.401, 1.169, 16.561], [1.462, 2.372, 24.605], [8.81, 0.596, 21.026], [3.217, 3.667, 24.244], [0.22, 4.152, 19.776], [6.718, 3.674, 24.248], [0.732, 9.418, 20.346], [4.972, 10.066, 24.664], [3.629, 2.657, 20.62], [10.215, 7.667, 22.647], [3.394, 7.638, 20.479], [6.61, 0.296, 18.431], [5.335, 8.737, 20.387], [7.47, 9.437, 17.197], [6.603, 1.778, 16.715], [6.722, 10.394, 22.851], [8.474, 10.072, 24.662], [4.886, 10.375, 19.358], [3.222, 5.138, 22.852], [5.436, 3.556, 20.448], [6.622, 7.141, 20.281], [10.218, 10.393, 22.84], [8.012, 3.208, 20.26], [3.216, 2.417, 22.656], [0.315, 7.164, 18.207], [4.972, 1.009, 23.142], [10.222, 8.921, 24.23], [1.469, 1.006, 23.129], [10.21, 2.421, 22.65], [4.777, 1.975, 13.208], [0.191, 5.415, 15.162], [8.47, 7.318, 20.925], [8.47, 2.379, 24.614], [4.972, 6.257, 23.141], [5.262, 7.812, 15.201], [3.223, 8.92, 24.234], [6.732, 7.672, 22.656], [3.225, 7.666, 22.652], [3.224, 10.39, 22.844], [4.966, 4.818, 24.672], [6.371, 10.346, 15.819], [1.796, 6.372, 20.783], [1.471, 7.624, 24.6], [4.817, 1.036, 21.019], [9.888, 2.405, 20.408], [4.856, 7.325, 17.212], [8.481, 7.628, 24.612], [6.721, 5.145, 22.858], [2.978, 3.928, 19.097], [8.469, 1.013, 23.136], [1.471, 6.252, 23.134], [3.21, 2.845, 17.31], [4.964, 2.375, 24.618], [10.292, 1.409, 18.75], [4.977, 7.625, 24.61], [8.471, 4.822, 24.669], [10.22, 5.139, 22.848], [4.904, 6.356, 21.05], [6.727, 8.922, 24.24], [10.217, 3.668, 24.24], [1.472, 10.066, 24.655], [1.617, 3.341, 14.607], [3.492, 1.454, 18.981], [0.589, 9.637, 17.524], [10.133, 3.114, 16.185], [6.522, 3.101, 18.271], [3.05, 9.453, 19.618], [4.12, 4.116, 15.892], [6.729, 3.782, 19.642], [6.516, 3.443, 15.502], [10.108, 8.442, 17.787], [4.221, 10.14, 15.409], [2.744, 8.941, 14.616], [5.312, 0.701, 12.718], [9.167, 8.369, 16.569], [1.523, 1.584, 20.832], [4.639, 1.53, 16.642], [5.529, 4.622, 15.55], [6.914, 5.292, 19.48], [2.895, 1.178, 14.718], [0.68, 4.158, 15.703], [2.0, 1.934, 12.484], [5.879, 5.617, 16.663], [1.445, 5.419, 19.019], [0.447, 1.135, 14.498], [5.588, 5.425, 14.19], [1.639, 4.318, 16.949], [1.738, 1.839, 14.04]]}, "structure_after_r2SCAN": {"cell_angstrom": [10.5, 10.5, 30.0], "elements": "Si O Si O O O O O O Si O O O O Si Si O Si O Si O O O O Si O Si Si O O Si O O Si Si Si O O O Si O Si O O O Si Si Si Si O O O O O O O O O O O Si Si O O Si O O Si O O O O O O O Hf Hf O O Hf O O O Hf O O Hf O Hf O O Hf O Hf O O Hf Hf O O Hf O O Hf O O O O Hf Hf Hf O O O O O Hf O Hf O O O O O O O O Hf Hf O O O Hf Hf Hf O O O O O O Hf Hf O O O O O O O O P O P Zr O P O O O P O O P O O Zr O O O P", "tags": "000101000011010100011110011110011111011001010010000110010001110111100011112121111121212121212111112212112121222211122122222112111221221212221222111111111111111111111111111", "positions_angstrom": [[9.522, 5.212, 6.55], [1.116, 10.161, 7.761], [8.882, 2.516, 6.543], [5.25, 9.51, 13.168], [2.77, 6.05, 5.718], [8.269, 3.195, 12.507], [8.828, 3.955, 5.766], [6.67, 3.954, 9.116], [2.35, 8.626, 5.836], [1.227, 9.735, 6.171], [2.654, 9.322, 11.742], [1.166, 7.515, 12.983], [7.623, 1.512, 6.276], [4.416, 8.45, 10.046], [9.323, 7.994, 6.49], [3.384, 4.425, 9.299], [2.025, 3.406, 5.455], [4.542, 7.228, 9.001], [2.175, 1.933, 7.506], [3.661, 9.784, 10.572], [8.56, 1.27, 10.596], [0.943, 1.751, 9.833], [2.146, 4.093, 10.312], [5.944, 7.46, 8.182], [6.15, 8.318, 6.802], [4.865, 0.305, 11.12], [10.345, 7.088, 12.175], [9.712, 7.846, 9.586], [2.918, 0.176, 9.455], [8.635, 5.38, 7.918], [1.447, 2.0, 6.049], [7.323, 9.446, 10.773], [6.244, 2.455, 11.02], [7.705, 7.998, 11.457], [9.36, 4.205, 11.819], [1.415, 2.803, 10.986], [1.71, 0.561, 5.328], [4.242, 3.087, 9.511], [6.49, 7.289, 12.261], [3.375, 7.465, 6.286], [9.518, 6.581, 5.708], [7.599, 1.959, 11.716], [7.717, 8.217, 6.382], [4.239, 5.773, 9.667], [3.365, 7.484, 7.911], [2.111, 4.739, 6.431], [2.616, 8.279, 13.017], [8.258, 4.146, 8.893], [6.875, 0.624, 7.442], [3.033, 4.495, 7.727], [9.944, 7.774, 7.996], [7.047, 0.708, 12.602], [0.164, 3.306, 11.8], [5.924, 9.937, 6.894], [8.842, 2.826, 8.141], [9.777, 9.453, 9.937], [4.935, 7.755, 5.831], [0.576, 4.932, 6.93], [10.242, 9.147, 5.802], [0.282, 7.13, 10.567], [8.414, 10.308, 9.894], [5.775, 2.698, 9.509], [5.98, 1.523, 8.435], [8.257, 7.246, 10.094], [5.329, 7.001, 13.4], [8.937, 4.412, 10.292], [9.054, 8.09, 12.396], [1.67, 0.915, 8.658], [10.326, 1.927, 6.171], [8.086, 10.448, 8.288], [9.693, 5.621, 12.466], [3.815, 7.164, 12.828], [1.819, 1.453, 16.884], [3.441, 6.855, 18.101], [1.574, 4.927, 24.131], [1.676, 0.374, 18.729], [8.579, 6.372, 22.601], [9.117, 9.007, 18.346], [6.621, 7.796, 17.671], [9.569, 9.226, 20.456], [8.542, 0.724, 16.166], [4.485, 9.371, 16.86], [6.822, 2.536, 22.125], [10.437, 1.142, 16.186], [1.567, 2.484, 24.068], [8.898, 0.672, 20.513], [3.322, 3.78, 23.707], [0.354, 4.197, 19.281], [6.824, 3.786, 23.712], [0.809, 9.406, 19.832], [5.077, 10.178, 24.128], [3.78, 2.773, 20.099], [10.32, 7.779, 22.11], [3.484, 7.736, 19.976], [6.762, 0.269, 17.927], [5.436, 8.808, 19.788], [7.52, 9.402, 16.649], [6.76, 1.808, 16.281], [6.827, 10.506, 22.314], [8.58, 10.184, 24.126], [4.981, 10.48, 18.808], [3.327, 5.25, 22.316], [5.574, 3.649, 19.868], [6.731, 7.212, 19.748], [10.323, 10.506, 22.304], [8.159, 3.363, 19.861], [3.322, 2.529, 22.12], [0.378, 7.197, 17.712], [5.077, 1.121, 22.606], [10.327, 9.033, 23.694], [1.574, 1.118, 22.593], [10.315, 2.533, 22.114], [4.877, 1.393, 13.454], [-0.004, 5.495, 14.988], [8.568, 7.379, 20.416], [8.575, 2.491, 24.077], [5.077, 6.369, 22.604], [5.418, 7.701, 14.864], [3.328, 9.032, 23.698], [6.837, 7.784, 22.119], [3.33, 7.778, 22.115], [3.329, 10.502, 22.307], [5.071, 4.93, 24.136], [6.427, 10.402, 15.32], [1.886, 6.457, 20.301], [1.576, 7.736, 24.063], [4.945, 1.145, 20.487], [9.996, 2.484, 19.918], [4.896, 7.358, 16.782], [8.586, 7.74, 24.076], [6.826, 5.257, 22.322], [3.09, 4.004, 18.568], [8.574, 1.125, 22.599], [1.576, 6.364, 22.597], [3.225, 2.835, 16.827], [5.07, 2.487, 24.081], [10.298, 1.417, 18.29], [5.082, 7.737, 24.074], [8.576, 4.935, 24.132], [10.325, 5.251, 22.312], [5.005, 6.448, 20.51], [6.832, 9.034, 23.704], [10.322, 3.78, 23.703], [1.578, 10.178, 24.118], [1.442, 3.52, 14.175], [3.55, 1.538, 18.528], [0.657, 9.659, 17.038], [10.118, 3.108, 15.856], [6.832, 3.129, 17.797], [3.155, 9.556, 19.144], [4.056, 3.934, 15.246], [6.911, 3.876, 19.141], [6.525, 3.461, 15.063], [10.171, 8.466, 17.286], [4.326, 10.352, 15.017], [2.832, 9.112, 14.377], [5.503, 0.372, 12.56], [9.251, 8.378, 16.054], [1.573, 1.62, 20.36], [4.793, 1.564, 16.378], [5.439, 4.544, 15.092], [7.061, 5.378, 18.932], [2.864, 1.528, 14.662], [0.577, 4.23, 15.394], [2.176, 2.034, 12.272], [5.596, 5.481, 16.292], [1.547, 5.512, 18.532], [0.49, 1.186, 14.106], [5.538, 5.371, 13.761], [1.658, 4.357, 16.52], [1.736, 2.004, 13.788]]}, "run_times": ["melt and quench of 2 cells with the learned potential PET-MAD, 64 runs (171 atoms): 2,041 to 5,690 s each on 4 vCPUs (AMD EPYC, Intel Xeon).", "r²SCAN relaxation, 128 runs (171 atoms): 149 to 889 s each on 16 vCPUs (AMD EPYC, Intel Xeon).", "HSE06 single point, 4 runs (171 atoms): 454 to 640 s each on 16 vCPUs (AMD EPYC, Intel Xeon)."]}